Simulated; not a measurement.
{"formula": "NiPtBi4", "space_group": "P2/m", "property": "Bader charges", "method": {"name": "r²SCAN+rVV10, with Bader's analysis of the density", "program": "our DFT code", "known_error": "In our tests on over 100 crystals, our DFT code's and VASP's mean charges of an element differed by 0.01 e in the median, and by about 0.3 e at most, in perchlorates, where our DFT code's match a calculation with all the electrons."}, "notes": ["Sites are numbered by element in the order of the structure's list, and are given only where an element's atoms differ by 0.05 e or more.", "A Bader charge is not an oxidation state: in a salt it's usually smaller, and in an alloy it also counts how the atoms share the space.", "Our own script averages the atoms' charges, and gives any maximum of the density on a bond between two like atoms of a non-metal or metalloid to those atoms.", "Electrons between the atoms, as in an electride, count as an atom's unless the density has a maximum there.", "The values leave out spin–orbit coupling."], "structure": {"cell": {"a": 5.448, "b": 4.026, "c": 7.009, "beta": 90.28}, "sites": [["Ni", "1a", 0, 0, 0], ["Pt", "1f", 0, 0.5, 0.5], ["Bi", "2m", 0.2556, 0, 0.3183], ["Bi", "2n", 0.24, 0.5, 0.849]], "relaxed_in": "r²SCAN+rVV10", "starting_structure": "a calculated one from the Alexandria database"}, "values": {"mean_charges_e": {"Ni": -0.37, "Pt": -0.91, "Bi": 0.32}, "charges_of_unlike_sites_e": {"Bi1": 0.37, "Bi2": 0.27}, "mean_basin_volumes_Å3": {"Ni": 15.0, "Pt": 24.4, "Bi": 28.6}}, "ground_state": {"method": "r²SCAN+rVV10", "program": "our DFT code", "energy_above_hull_meV_per_atom": 47, "magnetic_order": "none"}, "run_times": {"this_property": ["Our DFT code, r²SCAN+rVV10 single point with Bader charges (6 atoms, 560 k-points): 30 s on 16 vCPUs (Intel Xeon)."]}}